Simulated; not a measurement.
{"formula": "Na2CuZnF8", "space_group": "Cmmm", "property": "Bader charges", "method": {"name": "r²SCAN, with Bader's analysis of the density", "program": "our DFT code", "known_error": "In our tests on over 100 crystals, our DFT code's and VASP's mean charges of an element differed by 0.01 e in the median, and by about 0.3 e at most, in perchlorates, where our DFT code's match a calculation with all the electrons."}, "notes": ["A Bader charge is not an oxidation state: in a salt it's usually smaller, and in an alloy it also counts how the atoms share the space.", "Our own script averages the atoms' charges, and gives any maximum of the density on a bond between two like atoms of a non-metal or metalloid to those atoms.", "Electrons between the atoms, as in an electride, count as an atom's unless the density has a maximum there.", "The remaining notes are on the crystal's structure and ground state.", "Without a U, r²SCAN can turn an insulating oxide or halide with moments into a metal.", "r²SCAN can give a metal moments that are too large, or that the real one lacks, and can choose the wrong order."], "caution": "The crystal's structure or ground state is in some doubt; see the notes after the results.", "values": {"mean_charges_e": {"Na": 0.91, "Cu": 1.8, "Zn": 1.67, "F": -0.66}, "mean_basin_volumes_Å3": {"Na": 7.7, "Cu": 6.9, "Zn": 8.4, "F": 14.8}}, "structure": {"cell": {"a": 6.762, "b": 7.089, "c": 6.234}, "sites": [["Na", "4k", 0, 0, 0.2477], ["Cu", "2b", 0.5, 0, 0], ["Zn", "2c", 0.5, 0, 0.5], ["F", "4g", 0.2329, 0, 0], ["F", "4h", 0.2289, 0, 0.5], ["F", "8n", 0, 0.325, 0.232]], "relaxed_in": "r²SCAN", "starting_structure": "a calculated one from the Alexandria database"}, "ground_state": {"method": "r²SCAN", "program": "our DFT code", "energy_above_hull_meV_per_atom": 48, "magnetic_order": "ferromagnetic", "kind_of_order_is_decided_in_this_method": false}, "notes_on_the_results": {"notes": ["The remaining notes are on the crystal's structure and ground state.", "The crystal's relaxation began in space group C2/m with 12 atoms in the primitive cell, and ended within 0.03 Å of the higher symmetry of space group Cmmm.", "The magnetic order is undecided, since the lowest states are too close to rank with confidence.", "The ground state's Fermi level lies about 0.2 eV below a gap of about 1.1 eV, with 1 hole between them for every 12 atoms."]}, "run_times": {"this_property": ["Our DFT code, r²SCAN single point with Bader charges (12 atoms, 640 k-points, spin-polarised): 68 s on 16 vCPUs (Intel Xeon)."]}}